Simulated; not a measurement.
{"formula": "BaAl2O4", "space_group": "P6_3", "property": "lattice thermal conductivity", "of": {"temperature_K": 300}, "method": {"name": "the phonons' Boltzmann equation with three-phonon, four-phonon and isotope scattering, and wave-like tunnelling between branches, on forces from r²SCAN", "program": "The DFT code, phono3py 4.13 and FourPhonon 1.3, with our own scripts for the force constants", "known_error": "In our test of r²SCAN near 300 K on 7 crystals with such strongly damped phonons, it was typically a factor of 1.4 from the measured value, and mostly too low."}, "notes": ["The conductivity is a mean over directions, for the perfect lattice as it is at 0 K, whether or not that survives to this temperature.", "The force constants were fitted to the forces in 48 randomly displaced supercells, with Born charges found by perturbation theory with r²SCAN.", "The strongest bonds set the cubic forces' share, which says little of a loosely held atom.", "The carriers' medians are weighted by the heat that each mode carries, and that of the free path needn't be the product of the other two. These medians follow whichever modes still carry the heat, so more scattering can raise them.", "The carriers' speed along a direction is only its part that way, and the figures that name no direction are of the mean.", "Branches are counted from the lowest at each wavevector.", "The phonons' mesh has 45 wavevectors, and a listed mode's share of the heat is that of all its equivalent wavevectors together. The modes nearest Γ also stand for the longer waves that the mesh misses, so their shares, and those of the lowest frequencies, depend on the mesh. The four-phonon rates are sampled at random, so the lifetime and share of a mode that is scattered mostly that way can be far off.", "Tunnelling between branches is in the conductivity, and is left out of the shares of the heat and of the medians.", "The grains' walls are taken to scatter every phonon. The values by axis within one grain have the bulk crystal's tunnelling.", "An element's sites are numbered in the order in which the structure lists them.", "Wavevectors q are in the reciprocal axes of the conventional cell.", "The remaining notes are on the crystal's structure and ground state.", "The gap in r²SCAN is typically 20 to 30% too narrow, by our tests."], "caution": "Some of these results are doubtful; see the notes after them.", "values": {"conductivity_W_per_m_K": 1.4, "conductivity_by_axis_W_per_m_K": {"a": 0.98, "b": 0.98, "c": 2.2}, "isotopically_pure_conductivity_W_per_m_K": 1.4, "conductivity_in_100_nm_grains_W_per_m_K": 1.4, "conductivity_by_axis_within_one_100_nm_grain_W_per_m_K": {"a": 0.98, "b": 0.98, "c": 2.2}, "frequency_below_which_heat_is_carried_in_100_nm_grains_cm-1": {"50%": 237, "90%": 551}, "percent_of_heat_by_the_lowest_three_branches_in_100_nm_grains": 14, "lattice_thermal_diffusivity_mm2_per_s": 0.71, "isochoric_heat_capacity_MJ_per_m3_K": 1.97, "heat_carriers": {"median_free_path_nm": 0.97, "median_speed_km_per_s": 1.8, "median_lifetime_ps": 0.57, "percent_of_heat_capacity_that_carries_half_the_heat": 11}, "heat_carriers_along_the_best_direction": {"median_speed_km_per_s": 1.8, "median_lifetime_ps": 0.57, "percent_of_heat_capacity_that_carries_half_the_heat": 7.0}, "heat_carriers_along_the_worst_direction": {"median_speed_km_per_s": 1.0, "median_lifetime_ps": 0.6, "percent_of_heat_capacity_that_carries_half_the_heat": 3.4}, "frequency_below_which_heat_is_carried_cm-1": {"50%": 237, "90%": 546}, "percent_of_heat_by_frequency_cm-1": {"0 to 100": 24, "100 to 200": 14, "200 to 300": 25, "300 to 400": 16, "400 to 500": 8, "500 to 600": 9, "over 600": 5}, "percent_of_heat_by_branch": {"1": 5, "2": 9, "3": 1, "4": 1, "5": 0, "6": 0, "7 to 168": 84}, "modes_that_carry_the_most_heat": [{"branch": 2, "at": "q = (0, 0, 1/5)", "equivalent_wavevectors": 2, "frequency_cm-1": 27, "speed_km_per_s": 3.8, "lifetime_ps": 6.3, "percent_of_heat": 5.1}, {"branch": 1, "at": "q = (1/3, 0, 0)", "equivalent_wavevectors": 6, "frequency_cm-1": 35, "speed_km_per_s": 2.2, "lifetime_ps": 1.5, "percent_of_heat": 2.4}, {"branch": 2, "at": "q = (1/3, 0, 1/5)", "equivalent_wavevectors": 12, "frequency_cm-1": 44, "speed_km_per_s": 1.9, "lifetime_ps": 1.2, "percent_of_heat": 2.3}, {"branch": 2, "at": "q = (1/3, 0, 0)", "equivalent_wavevectors": 6, "frequency_cm-1": 37, "speed_km_per_s": 1.9, "lifetime_ps": 1.1, "percent_of_heat": 1.3}, {"branch": 1, "at": "q = (0, 0, 1/5)", "equivalent_wavevectors": 2, "frequency_cm-1": 22, "speed_km_per_s": 2.6, "lifetime_ps": 2.8, "percent_of_heat": 1.0}, {"branch": 56, "at": "q = (1/3, 0, 2/5)", "equivalent_wavevectors": 12, "frequency_cm-1": 222, "speed_km_per_s": 2.7, "lifetime_ps": 0.48, "percent_of_heat": 1.0}, {"branch": 75, "at": "q = (1/3, 0, 1/5)", "equivalent_wavevectors": 12, "frequency_cm-1": 322, "speed_km_per_s": 2.4, "lifetime_ps": 0.64, "percent_of_heat": 1.0}, {"branch": 59, "at": "q = (1/3, 0, 1/5)", "equivalent_wavevectors": 12, "frequency_cm-1": 237, "speed_km_per_s": 2.5, "lifetime_ps": 0.48, "percent_of_heat": 0.8}], "heat_capacity_weighted_anharmonic_linewidth_percent_of_frequency": 5.6, "cubic_forces_at_classical_thermal_displacements_percent_of_harmonic": 15, "four_phonon_percent_of_heat_carrying_phonons_scattering": 17, "tunnelling_percent_of_conductivity": 67}, "structure": {"cell": {"a": 10.458, "c": 8.789}, "sites": [["Ba", "2a", 0, 0, 0], ["Ba", "6c", 0.0077, 0.5009, 0.0121], ["Al", "2b", "1/3", "2/3", 0.2018], ["Al", "2b", "1/3", "2/3", 0.8009], ["Al", "6c", 0.1539, 0.3281, 0.7048], ["Al", "6c", 0.1552, 0.3311, 0.3181], ["O", "2b", "1/3", "2/3", 1.0013], ["O", "6c", -0.0031, 0.8197, 0.7342], ["O", "6c", -0.0004, 0.3136, 0.8006], ["O", "6c", 0.1112, 0.3212, 0.5114], ["O", "6c", 0.1818, 0.6846, 0.7439], ["O", "6c", 0.1792, 0.5009, 0.2565]], "relaxed_in": "r²SCAN", "starting_structure": "a measured one from the Crystallography Open Database"}, "ground_state": {"method": "r²SCAN", "program": "dft", "energy_above_hull_meV_per_atom": 0, "magnetic_order": "none"}, "notes_on_the_results": {"notes": ["The conductivity would be 11% higher without four-phonon scattering, and unchanged in the relaxation-time approximation.", "Tunnelling isn't calculated again for the mean values without four-phonon scattering, with one isotope of each element and in grains, but is held at 0.93 W/(m K).", "By the fitted force constants, the lowest optical mode at Γ is 45 cm⁻¹, with 66% of its kinetic energy on O (23% on O4 and 14% on O1) and 25% on Ba (20% on Ba2); and the lowest mode of the waves that double the cell, at M, is 39 cm⁻¹, with 59% of its kinetic energy on O (20% on O4 and 12% on O1) and 33% on Ba (29% on Ba2). Under 40 cm⁻¹ the fit can be off by tens of cm⁻¹, and can hide a weak instability.", "At 300 K its phonons are strongly damped. Heat then also shifts their frequencies, which is left out, and can change the value by a third or more.", "A separate calculation of its harmonic spectrum, by frozen waves, found no imaginary mode at its own wavevectors."]}, "run_times": {"this_property": ["Drawing of randomly displaced supercells: 7 s on 4 vCPUs (Intel Xeon).", "r²SCAN single point, 52 runs: from 13 s (224 atoms, 1 k-point) to 75 s (280 atoms, 4 k-points) on 16 vCPUs (AMD EPYC), summing to 27 min.", "r²SCAN DFPT permittivity and Born charges with their ground state (56 atoms, 3×3×3 k-mesh, further k-points of its own for the field's response): 88 s on 16 vCPUs (AMD EPYC).", "phono3py and FourPhonon, phonon Boltzmann transport with three-phonon scattering and randomly sampled four-phonon processes, after a fit of force constants to given forces (56 atoms, 45 three-phonon q-points): 9.2 min on 16 vCPUs (AMD EPYC).", "Together these used 10 vCPU-hours."]}}